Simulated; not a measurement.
{"formula": "CaCTeO5", "space_group": "Pbca", "property": "lattice thermal conductivity", "of": {"temperature_K": 600}, "method": {"name": "the phonons' Boltzmann equation with three-phonon, four-phonon and isotope scattering, and wave-like tunnelling between branches, on forces from r²SCAN", "program": "The DFT code, phono3py 4.13 and FourPhonon 1.3, with our own scripts for the force constants", "known_error": "In our test of r²SCAN near 300 K on 7 crystals with such strongly damped phonons, it was typically a factor of 1.4 from the measured value, and mostly too low."}, "notes": ["The conductivity is a mean over directions, for the perfect lattice as it is at 0 K, whether or not that survives to this temperature.", "The force constants were fitted to the forces in 36 randomly displaced supercells, with Born charges found by perturbation theory with r²SCAN.", "The strongest bonds set the cubic forces' share, which says little of a loosely held atom.", "The carriers' medians are weighted by the heat that each mode carries, and that of the free path needn't be the product of the other two. These medians follow whichever modes still carry the heat, so more scattering can raise them.", "Branches are counted from the lowest at each wavevector.", "The phonons' mesh has 63 wavevectors, and a listed mode's share of the heat is that of all its equivalent wavevectors together. The modes nearest Γ also stand for the longer waves that the mesh misses, so their shares, and those of the lowest frequencies, depend on the mesh. The four-phonon rates are sampled at random, so the lifetime and share of a mode that is scattered mostly that way can be far off.", "Tunnelling between branches is in the conductivity, and is left out of the shares of the heat and of the medians.", "Wavevectors q are in the reciprocal axes of the conventional cell.", "The values leave out spin–orbit coupling.", "The remaining notes are on the crystal's structure and ground state.", "The gap in r²SCAN is typically 20 to 30% too narrow, by our tests."], "caution": "Some of these results are doubtful; see the notes after them.", "values": {"conductivity_W_per_m_K": 1.1, "conductivity_by_axis_W_per_m_K": {"a": 1.0, "b": 1.3, "c": 1.0}, "isotopically_pure_conductivity_W_per_m_K": 1.1, "conductivity_in_100_nm_grains_W_per_m_K": 1.1, "conductivity_by_axis_within_one_100_nm_grain_W_per_m_K": {"a": 0.97, "b": 1.2, "c": 0.97}, "frequency_below_which_heat_is_carried_in_100_nm_grains_cm-1": {"50%": 47, "90%": 193}, "percent_of_heat_by_the_lowest_three_branches_in_100_nm_grains": 61, "lattice_thermal_diffusivity_mm2_per_s": 0.4, "isochoric_heat_capacity_MJ_per_m3_K": 2.8, "heat_carriers": {"median_free_path_nm": 8.8, "median_speed_km_per_s": 2.6, "median_lifetime_ps": 3.2, "percent_of_heat_capacity_that_carries_half_the_heat": 0.5}, "frequency_below_which_heat_is_carried_cm-1": {"50%": 47, "90%": 173}, "percent_of_heat_by_frequency_cm-1": {"0 to 50": 54, "50 to 100": 29, "100 to 150": 6, "150 to 200": 2, "200 to 250": 2, "250 to 300": 1, "over 300": 5}, "percent_of_heat_by_branch": {"1": 29, "2": 22, "3": 13, "4": 3, "5": 8, "6": 1, "7 to 192": 23}, "modes_that_carry_the_most_heat": [{"branch": 3, "at": "q = (1/7, 0, 0)", "equivalent_wavevectors": 2, "frequency_cm-1": 28, "speed_km_per_s": 3.9, "lifetime_ps": 12, "percent_of_heat": 5.8}, {"branch": 3, "at": "q = (0, 1/3, 0)", "equivalent_wavevectors": 2, "frequency_cm-1": 50, "speed_km_per_s": 4.7, "lifetime_ps": 3.5, "percent_of_heat": 4.7}, {"branch": 5, "at": "q = (1/7, 1/3, 0)", "equivalent_wavevectors": 4, "frequency_cm-1": 61, "speed_km_per_s": 4.4, "lifetime_ps": 2.5, "percent_of_heat": 4.6}, {"branch": 1, "at": "q = (1/7, 0, 1/3)", "equivalent_wavevectors": 4, "frequency_cm-1": 29, "speed_km_per_s": 2.6, "lifetime_ps": 6.7, "percent_of_heat": 4.4}, {"branch": 1, "at": "q = (1/7, 1/3, 1/3)", "equivalent_wavevectors": 8, "frequency_cm-1": 41, "speed_km_per_s": 2.8, "lifetime_ps": 3.2, "percent_of_heat": 4.2}, {"branch": 2, "at": "q = (0, 1/3, 0)", "equivalent_wavevectors": 2, "frequency_cm-1": 31, "speed_km_per_s": 3.1, "lifetime_ps": 5.9, "percent_of_heat": 3.4}, {"branch": 2, "at": "q = (1/7, 1/3, 1/3)", "equivalent_wavevectors": 8, "frequency_cm-1": 47, "speed_km_per_s": 2.7, "lifetime_ps": 2.7, "percent_of_heat": 3.2}, {"branch": 2, "at": "q = (1/7, 0, 0)", "equivalent_wavevectors": 2, "frequency_cm-1": 22, "speed_km_per_s": 3.1, "lifetime_ps": 9.8, "percent_of_heat": 3.2}], "heat_capacity_weighted_anharmonic_linewidth_percent_of_frequency": 6.4, "that_linewidth_without_four_phonon_scattering_percent": 3.4, "cubic_forces_at_classical_thermal_displacements_percent_of_harmonic": 19, "four_phonon_percent_of_heat_carrying_phonons_scattering": 20, "tunnelling_percent_of_conductivity": 49}, "structure": {"cell": {"a": 6.94, "b": 11.176, "c": 10.588}, "sites": [["Ca", "8c", 0.0189, 0.1721, 0.01], ["C", "8c", 0.2353, 0.2385, 0.2439], ["Te", "8c", 0.0922, 0.5154, 0.8665], ["O", "8c", 0.0213, 0.6086, 0.0263], ["O", "8c", 0.1426, 0.1391, 0.2252], ["O", "8c", 0.1572, 0.5031, 0.4194], ["O", "8c", 0.2199, 0.7301, 0.8574], ["O", "8c", 0.2272, 0.6961, 0.6492]], "relaxed_in": "r²SCAN", "starting_structure": "a measured one from the Crystallography Open Database"}, "ground_state": {"method": "r²SCAN", "program": "dft", "energy_above_hull_meV_per_atom": 0, "magnetic_order": "none"}, "notes_on_the_results": {"notes": ["The conductivity would be 16% higher without four-phonon scattering, and unchanged in the relaxation-time approximation.", "Our own correction for the longest sound waves, which phono3py's mesh samples poorly, gives 10% of the conductivity.", "The grains' walls are taken to scatter every phonon. The conductivity in grains includes 0.55 W/(m K) of tunnelling, which was calculated again with the walls' scattering added to the modes' widths. The values by axis within one grain include tunnelling.", "Tunnelling isn't calculated again for the mean values without four-phonon scattering and with one isotope of each element, but is held at 0.55 W/(m K).", "By the fitted force constants, the lowest optical mode at Γ is 59 cm⁻¹, moving the atoms mostly along b, with 62% of its kinetic energy on Te, 22% on O and 15% on Ca; and the lowest mode of the waves that double the cell, at q = (0, 0, 1/2), is 40 cm⁻¹, moving the atoms mostly along b, with 55% of its kinetic energy on Te, 27% on O and 15% on Ca. A mode can be low because its atoms are heavy, so these shares needn't show which atom is held most loosely.", "At 600 K its phonons are strongly damped. Heat then also shifts their frequencies, which is left out, and can change the value by a third or more.", "A separate calculation of its harmonic spectrum, by frozen waves, found no imaginary mode at its own wavevectors."]}, "run_times": {"this_property": ["Drawing of randomly displaced supercells: 7 s on 4 vCPUs (AMD EPYC).", "r²SCAN single point, 40 runs: from 14 s (192 atoms, 1 k-point) to 72 s (320 atoms, 2 k-points) on 16 vCPUs (AMD EPYC), summing to 23 min.", "r²SCAN DFPT permittivity and Born charges with their ground state (64 atoms, 12 k-points, further k-points of its own for the field's response): 56 s on 16 vCPUs (AMD EPYC).", "phono3py and FourPhonon, phonon Boltzmann transport with three-phonon scattering and randomly sampled four-phonon processes, after a fit of force constants to given forces (64 atoms, 63 three-phonon q-points): 16 min on 16 vCPUs (AMD EPYC).", "Together these used 11 vCPU-hours."]}}